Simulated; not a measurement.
{"material": "Hf0.5Zr0.5O2 with Lu on 18.8% of the cation sites and compensating vacancies on 4.69% of the O sites, stress-free", "series": ["Hf0.5Zr0.5O2 with 6 X on cation sites and 3 anion vacancies, in a cell of 32 formula units, stress-free: the element X changes", "Hf0.5Zr0.5O2 with 2n Lu on cation sites and n anion vacancies, in a cell of 32 formula units, stress-free: the number n changes", "Fluorite oxides with 6 Lu on cation sites and 3 anion vacancies, in a cell of 32 formula units, stress-free: the host changes"], "method": "Plane-wave PAW DFT in our DFT code, with static nuclei, in a neutral periodic cell of 32 formula units, Hf13Zr13Lu6O61. Structures were searched with the learned potential PET-MAD, which also proposed the steps, and relaxed on r²SCAN+rVV10's forces at the k-point (¼, ¼, ¼). Values in r²SCAN, PBEsol and LDA are each relaxed again in that functional, on its own lattice, and HSE06's are single points on the r²SCAN+rVV10 structures. Energies, gaps and charges are taken on four k-points that include Γ, after a search for lower electronic states, which also tries spin in the main method, and in the others if the gap is narrow. A gap is between the last filled and the first empty level there, a defect's included. The smooth cutoff is centred at 570 eV, or 510 eV in HSE06. The cell's edges are free and its angles held. The polar phase's long axis is a, its polar and spacer layers alternate along b, and its polar axis is c. Space groups are those of the pure oxides. The starting state was tested for a plateau by relaxing its atoms further, towards 0.001 eV/Å, and then its cell if they moved, and any fall of over 0.5 meV per formula unit was kept. The reversed states and any minimum on a route weren't tested so. The cations are in one fixed quasi-random arrangement. Coordinations are Hoppe's effective ones, with their weighted bond lengths. The dopants' and vacancies' sites aren't searched again in the reversed state, so it can differ in energy. Uniform reversal is a climbing elastic band on which the rows of anions along c are held in step, as is the ions' net shift along a and b. The atoms are otherwise free. A barrier is its top over the starting state. That top wasn't tested for a second unstable direction, so a lower way may lie beside it. The polarisation is half the charge that a reversal moves along c, by Berry phases. Those phases, and the images' and the reversed state's energies, are at (¼, ¼, ¼). The steepest slope is the field along c at which the band's own path would run downhill throughout. Nothing is relaxed in a field, so it only estimates the intrinsic coercive field. Real films switch by nuclei and moving walls, at lower fields.", "known_errors": ["The checks against measurements give mean differences, for r²SCAN+rVV10 unless another method is named. Our marks were set beforehand. A value's is in brackets, and changes between compositions or stresses have to be within 50% of their size, with 80% going the right way.", "The polarisation by the tetragonal route, against spontaneous ones inferred from Y-doped HfO2 films: 12% off on 3 values (mark 20%). This met our marks.", "That polarisation, against √3 times the remanent one of (111) HfO2 films with Ce, Y or Zr: 2.1 times as large on 5 values (mark 20%); the changes are 46% off; 2 of 2 go the right way. This missed our marks. A remanent value counts only the part of a film that is polar and switches.", "The steepest slope of a uniform reversal's energy against its polarisation, on the route where it's least, against the coercive fields along c of (111) HfO2 films with Ce, Y or Zr: 7.7 times as large on 5 values (mark 50%). This missed our marks. Films switch by nuclei and moving walls.", "Barriers have no measured values. Other dopants weren't checked, nor the effects of vacancies or strain.", "VASP's r²SCAN+rVV10 differs by 4% on 22 barriers (of 74 meV per formula unit on average).", "In undoped crystals, on 24 barriers (of 106 meV per formula unit on average), the differences from the RPA are 5% for r²SCAN+rVV10, 7% for r²SCAN, 5% for PBEsol, 9% for LDA and 12% for HSE06.", "The free path is searched twice, the second time harder, and the lower sound one is kept. ", "Our DFT code warns that the Berry phases' mesh is coarse, but 2×2×4 k-points changed 15 polarisations by 0.3% at most.", "Another quasi-random arrangement of the dopants changed 48 uniform barriers by 11% on average, and 37 meV per formula unit at most."], "doubts": ["Some of these results are doubtful; see the notes after them."], "starting_state": {"r²SCAN+rVV10": {"a_b_c_A": [5.236, 5.079, 5.119], "volume_per_cation_site_A3": 34.04, "by_element": {"Lu": {"coordination": 6.7, "bond_A": 2.26, "bader_charge_e": 2.22}, "Hf": {"coordination": 6.5, "bond_A": 2.124, "bader_charge_e": 2.72}, "Zr": {"coordination": 6.5, "bond_A": 2.136, "bader_charge_e": 2.68}, "O": {"coordination": 3.4, "bond_A": 2.149, "bader_charge_e": -1.37}}, "mean_anion_shifts_from_fluorite_A": {"tetragonal_along_a": 0.268, "polar_along_c": 0.191, "antipolar_along_c": 0.183}}, "gap_eV": {"r²SCAN+rVV10": 3.73, "HSE06": 4.86}}, "uniform_reversal": {"by the tetragonal structure": {"motion": "The threefold oxygens go back through their fluorite sites, and the same layers end polar.", "no_band_to_a_reversed_state": "In r²SCAN+rVV10 the reversed state relaxed to a structure nearer to the cubic phase. It ended 0.24 Å rms from the pure cubic phase, with 0 atoms over 0.7 Å from its sites, and 13% of the way to the monoclinic phase.", "r²SCAN+rVV10": {"tetragonal_minimum": "a distorted one, in which only 55% of the Hf and Zr that could have eight bonds keep them", "anions'_mean_travel_against_the_cations_A": 0.196, "effective_charge_of_an_anion_over_that_travel_e": -1.96, "images": {"charge_switched_uC_per_cm2": [0.0, 4.9, 10.9, 17.1, 25.9, 32.1, 34.5], "energy_meV_per_formula_unit": [0.0, 4.5, 12.4, 14.8, 10.9, 0.5, -5.1], "largest_force_left_eV_per_A": 0.07}}, "top": {"r²SCAN+rVV10": {"a_b_c_A": [5.208, 5.092, 5.117], "volume_per_cation_site_A3": 33.92, "by_element": {"Lu": {"coordination": 7.0, "bond_A": 2.273, "bader_charge_e": 2.23}, "Hf": {"coordination": 6.3, "bond_A": 2.117, "bader_charge_e": 2.72}, "Zr": {"coordination": 6.5, "bond_A": 2.141, "bader_charge_e": 2.68}, "O": {"coordination": 3.4, "bond_A": 2.15, "bader_charge_e": -1.37}}, "mean_anion_shifts_from_fluorite_A": {"tetragonal_along_a": 0.227, "polar_along_c": 0.088, "antipolar_along_c": 0.08}}, "gap_eV": {"r²SCAN+rVV10": 3.86, "HSE06": 5.03}}}, "with the layers changing roles": {"motion": "The spacer layers turn polar as the polar ones turn into spacers. Halfway is the Pbcn structure, or the tetragonal one where the antipolar shift vanishes.", "no_band_to_a_reversed_state": "In r²SCAN+rVV10 the reversed state relaxed to a structure nearer to the tetragonal phase. It ended 0.26 Å rms from the pure tetragonal phase, with 1 atom over 0.7 Å from its sites, and 14% of the way to the antipolar phase."}, "across the cation planes": {"motion": "The threefold oxygens go on through a plane of cations, by the Pbcm structure. That moves charge the opposite way to the other two routes.", "no_band_to_a_reversed_state": "In r²SCAN+rVV10 the reversed state relaxed to a structure nearer to the tetragonal phase. It ended 0.28 Å rms from the pure tetragonal phase, with 1 atom over 0.7 Å from its sites, and 21% of the way to the antipolar phase."}}, "notes_on_the_results": {"doubts": ["The cell that is listed as the polar phase is strongly distorted, and lies 32% of the way to the tetragonal phase. The other energies count from it."]}, "run_times": ["tighter r²SCAN+rVV10 relaxations of the phases in our DFT code, 12 runs (93 atoms): 50 to 180 s each on 8 vCPUs (AMD EPYC, Intel Xeon).", "one route's r²SCAN+rVV10 relaxations and elastic bands in our DFT code, with starts and steps from PET-MAD, 3 runs (93 atoms): 501 to 1,177 s each on 8 vCPUs (AMD EPYC).", "r²SCAN+rVV10 single points in our DFT code, with a search for lower electronic states and Bader charges (93 atoms): 447 s on 16 vCPUs (AMD EPYC).", "the phases, bands and saddle relaxed again in r²SCAN, in our DFT code, with steps from PET-MAD (93 atoms): 312 s on 8 vCPUs (AMD EPYC).", "tighter r²SCAN relaxations of the phases in our DFT code (93 atoms): 487 s on 8 vCPUs (Intel Xeon).", "r²SCAN single points in our DFT code, with a search for lower electronic states (93 atoms): 224 s on 16 vCPUs (AMD EPYC).", "the phases, bands and saddle relaxed again in PBEsol, in our DFT code, with steps from PET-MAD (93 atoms): 189 s on 8 vCPUs (AMD EPYC).", "tighter PBEsol relaxations of the phases in our DFT code (93 atoms): 366 s on 8 vCPUs (Intel Xeon).", "PBEsol single points in our DFT code, with a search for lower electronic states (93 atoms): 68 s on 16 vCPUs (AMD EPYC).", "the phases, bands and saddle relaxed again in LDA, in our DFT code, with steps from PET-MAD (93 atoms): 301 s on 8 vCPUs (AMD EPYC).", "tighter LDA relaxations of the phases in our DFT code (93 atoms): 88 s on 8 vCPUs (AMD EPYC).", "LDA single points in our DFT code, with a search for lower electronic states (93 atoms): 45 s on 16 vCPUs (AMD EPYC).", "HSE06 single points in our DFT code, with a search for lower electronic states (93 atoms): 53 s on one H200.", "r²SCAN+rVV10 single points in our DFT code, with a search for lower electronic states and Berry phases (93 atoms): 268 s on 16 vCPUs (AMD EPYC).", "r²SCAN+rVV10 single points in our DFT code, with a search for lower electronic states, 2 runs (93 atoms): 97 to 153 s each on 16 vCPUs (AMD EPYC, Intel Xeon)."]}